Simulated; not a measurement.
{"material": "amorphous Si₄₈La₃₂Mg₂₀ oxide", "family": "silicate, aluminate and oxynitride glasses", "design": {"Al": 0, "Mg": 20, "Sr": 0, "La": 32, "Y": 0, "Sc": 0, "Ta": 0, "Ti": 0, "nitrogen": 0}, "nominal_atomic_percent": {"Si": 18.18, "La": 12.12, "Mg": 7.58, "O": 62.12}, "method": "A learned potential (a NEP fitted to r²SCAN) cooled 16 melts of about 396 atoms from 3760 K at 7 K/ps in LAMMPS. Anions were kept from pairing in the melts, and any percentage of N in the name is of the anions. The densities and neighbours are the potential's, at 300 K, over the 16 that stayed amorphous. The mean coordination counts the anions around a cation, which lie within 3.2 Å of La, 2.7 Å of Mg and 2.1 Å of Si. The neighbours are counted in the same way. The rest are means over small cells, which the potential quenched faster. r²SCAN in the DFT code relaxed the atoms without spin, in a cell whose volume the potential had set, and HSE06 was run on the result. A gap lies between a cell's highest filled and lowest empty levels at Γ, so tail and defect states count. The formation energy is from the elements' crystals and O₂ and N₂ molecules, with no correction. The quench is many orders of magnitude faster than any real melt's, and the glass has no hydrogen or pores, so a deposited film may be denser or lighter. This composition may crystallise or unmix when it is really melted.", "check_against_measurements": {"summary": "This method's density was compared with 56 measurements on bulk silicate, aluminate and oxynitride glasses, of which 23 were new after the potential's last refit. It was 4% low on average and 11% low at worst, in the only glass with Ta, and a change between two glasses was off by 3.7% (root mean square). Only one glass had Ti, and every one with nitrogen also had Mg, Sr, Sc, Y or La. The number density is the same quantity over the known mean mass, so it has the same errors. No deposited film was compared, and nor was any gap, formation energy or coordination number.", "properties": {"density": {"bar": "met", "least_change_taken_as_resolved": "8%"}, "number density": {"bar": "met", "least_change_taken_as_resolved": "8%"}}}, "density_g_per_cm3": {"mean": 4.0, "standard_error": 0.01}, "atoms_per_nm3": {"mean": 71.45, "standard_error": 0.176}, "mean_coordination": {"mean": 5.242, "standard_error": 0.012}, "formation_energy_ev_per_atom": {"mean": -3.221, "standard_error": 0.002}, "r2scan_gap_ev": {"mean": 4.429, "standard_error": 0.054}, "hse06_gap_ev": {"mean": 5.625, "standard_error": 0.043}, "each_glass_density_g_per_cm3": [4.021, 3.95, 4.005, 4.009, 3.993, 4.061, 3.998, 3.976, 4.04, 3.958, 3.994, 3.924, 4.031, 3.979, 4.067, 4.001], "neighbours": {"La": {"O": {"number": 7.35, "distance_angstrom": 2.578}}, "Mg": {"O": {"number": 4.848, "distance_angstrom": 2.079}}, "Si": {"O": {"number": 4.001, "distance_angstrom": 1.636}}}, "small_cells": {"asked": 6, "relaxed": 6, "with_hse06": 6, "whose_relaxation_ended_early": 0, "with_crystalline_order": 0}, "run_times": ["a learned potential's quench at 7 K/ps in LAMMPS, 4 melts to a run, 4 runs (396 to 399 atoms): 3,672 to 4,073 s each on 4 vCPUs (AMD EPYC).", "a learned potential's quench of 6 small cells in LAMMPS (82 atoms): 257 s on 4 vCPUs (AMD EPYC).", "r²SCAN relaxation, 6 runs (79 to 82 atoms): 33 to 76 s each on 16 vCPUs (AMD EPYC, Intel Xeon).", "r²SCAN single point, 6 runs (79 to 82 atoms): 9 to 20 s each on 16 vCPUs (AMD EPYC, Intel Xeon).", "HSE06 single point, 6 runs (79 to 82 atoms): 14 to 29 s each on 16 vCPUs (AMD EPYC, Intel Xeon)."]}